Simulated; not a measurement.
{"formula": "Cs2MgNiCl6", "space_group": "P-3m1", "property": "refractive index and optical absorption", "method": {"name": "r²SCAN+U+rVV10 by independent particles, moved to HSE06's gap, without excitons, local fields, phonons or spin–orbit coupling", "program": "dft", "known_error": "We have no test on magnets, and in our tests on 54 other crystals with direct gaps over 1.2 eV, it missed the refractive index measured below the gap by 3% on average."}, "notes": ["In a magnet one shift for all transitions is crude, and those within an ion's own shell, which colour many such crystals, are missing.", "The onsets share the error of HSE06's gap. In our tests on 44 magnetic insulators of 3d metals, HSE06 missed the measured gap, mostly an edge of absorption, by 0.7 eV on average, and was usually too wide.", "The remaining notes are on the crystal's structure and ground state.", "In our tests on five chlorides and bromides, the gap in r²SCAN with a U was up to 1.5 eV too narrow.", "r²SCAN+U+rVV10 can choose the wrong magnetic order, or give one to a crystal that really has none."], "caution": "Some of these results are doubtful; see the notes after them.", "structure": {"cell": {"a": 7.156, "c": 5.998}, "sites": [["Cs", "2d", "1/3", "2/3", 0.2516], ["Mg", "1a", 0, 0, 0], ["Ni", "1b", 0, 0, 0.5], ["Cl", "6i", 0.1566, 0.8434, 0.7425]], "relaxed_in": "r²SCAN+U+rVV10 (U = 2.4 eV on Ni)", "starting_structure": "a calculated one, made by putting other elements into a structure from the Materials Project or the Crystallography Open Database and relaxing it with the learned potential PET-OMat"}, "values": {"refractive_index_at_long_wavelengths": 1.72, "electronic_permittivity": 2.96, "refractive_index_at_589_nm": 1.74, "refractive_index_at_589_nm_by_polarisation": {"across c": 1.74, "along c": 1.75}, "birefringence_at_long_wavelengths": 0.013, "birefringence_at_589_nm": 0.014, "abbe_number": 45, "onset_of_direct_absorption_at_1_per_μm_eV": 4.69, "onset_above_band_gap_eV": 0.17, "onset_of_direct_absorption_at_10_per_μm_eV": 5.05, "direct_absorption_at_589_nm_per_μm": 0, "efficiency_of_an_ideal_solar_cell_0.5_μm_thick_by_direct_absorption_percent": 0.0}, "ground_state": {"method": "r²SCAN+U+rVV10", "program": "dft", "energy_above_hull_meV_per_atom": 0, "magnetic_order": "antiferromagnetic"}, "notes_on_the_results": {"notes": ["Every transition is moved up by 1.07 eV, which makes the least direct gap 4.57 eV, as in HSE06. The band gap in HSE06 is 4.52 eV, and without phonons nothing is absorbed between the two.", "The transition across r²SCAN+U+rVV10's least direct gap is forbidden or nearly so: its Kane energy 2|p|²/m is under 0.01 eV. No transition at that point up to 3.0 eV higher has a mean Kane energy of 1 eV.", "Some polarisation reaches 1 per μm at 4.65 eV, and at 5.00 eV all of them do, a spread of 0.35 eV. By axis, it is first reached at 4.66 eV across c and 4.97 eV along c. In between, the strongest absorption falls back to 0.65 per μm, at 4.93 eV.", "Up to 12 eV, the mean ε₂, smoothed by 0.1 eV, has peaks of 1.1 at 5.2 eV, 0.54 at 6.3 eV, 1.4 at 6.8 eV and 4.8 at 10.2 eV.", "The order of its spins splits polarisations that the given structure makes alike, so the spread of the onsets is unsure, and the birefringence may owe something to that order."]}, "run_times": {"this_property": ["HSE06 single point with band energies (20 atoms, 18 k-points, bands at 8 k-points, spin-polarised): 48 s on 16 vCPUs (AMD EPYC).", "r²SCAN+U+rVV10 single point with independent-particle optics (20 atoms, 90 k-points, 45-point k-mesh for the optics, 194 bands, k·p interpolation between the k-points, spin-polarised): 74 s on 16 vCPUs (Intel Xeon).", "r²SCAN+U+rVV10 single point with independent-particle optics (20 atoms, 90 k-points, 1 k-point for the optics, 58 empty bands, spin-polarised): 57 s on 16 vCPUs (Intel Xeon).", "Together these used 48 vCPU-minutes."]}}